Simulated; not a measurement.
{"formula": "Li8Nb2O9", "space_group": "P-1", "property": "point defect", "of": {"defect": "interstitial H"}, "method": {"name": "HSE06 supercell at one k-point, with the atoms held where r²SCAN left them after a search in PBEsol, and corrected for its size", "program": "VASP 6.6.1, with our DFT code for the band gap and the permittivities, and pydefect 0.10.1 for the correction", "known_error": "Hydrogen's levels were 0.09 eV from measured ones on average in eight semiconductors, though in wide gaps it came out deep where a shallow state is also seen."}, "notes": ["Charges from +1 to −1 were calculated, in a supercell of 152 atoms whose images lie 8.8 Å apart. There, at one mean-value k-point, away from Γ, VASP relaxed ten defect structures with PBEsol, and then, with r²SCAN, the best at each charge that the defect held. A relaxation stops, often at its first step in the second functional, once it is predicted to gain under 4 meV more in the first or 8 meV in the second, and that gain is counted. One that runs out of steps may have up to 50 meV left. The size correction (after Kumagai and Oba) uses a static permittivity of 18 to 21 by axis.", "Only its likeliest places were calculated, so a lower one may have been missed. Only the nearest neighbours are listed, so longer bonds may be left out.", "In such a compound of Nb, HSE06's gap may be too wide as well as too narrow, and the levels' depths err with it.", "The remaining notes are on the crystal's structure and ground state.", "In a wide-gap oxide of Ti, V, Nb, Ta, Mo or W, the gap in r²SCAN is typically 0 to 15% below the measured edge of absorption, by our tests."], "structure": {"cell": {"a": 5.845, "b": 8.763, "c": 15.144, "alpha": 87.15, "beta": 79.16, "gamma": 70.65}, "sites": [["Li", "2i", 0.0216, 0.1257, 0.0429], ["Li", "2i", 0.0672, 0.6216, 0.462], ["Li", "2i", 0.0913, 0.8776, 0.7368], ["Li", "2i", 0.0957, 0.4083, 0.1429], ["Li", "2i", 0.1705, 0.6239, 0.2383], ["Li", "2i", 0.1751, 0.8702, 0.5372], ["Li", "2i", 0.2056, 0.3732, 0.9605], ["Li", "2i", 0.2445, 0.909, 0.3459], ["Li", "2i", 0.2856, 0.6274, 0.0498], ["Li", "2i", 0.2897, 0.3758, 0.7625], ["Li", "2i", 0.3297, 0.1289, 0.4456], ["Li", "2i", 0.3684, 0.8394, 0.1599], ["Li", "2i", 0.416, 0.3789, 0.5235], ["Li", "2i", 0.4395, 0.8771, 0.9781], ["Li", "2i", 0.4496, 0.1246, 0.261], ["Li", "2i", 0.4741, 0.6589, 0.6483], ["Nb", "2i", 0.0065, 0.3735, 0.3498], ["Nb", "2i", 0.1413, 0.1245, 0.8565], ["Nb", "2i", 0.2426, 0.1274, 0.6385], ["Nb", "2i", 0.3924, 0.6237, 0.8553], ["O", "2i", 0.0229, 0.3555, 0.8567], ["O", "2i", 0.0367, 0.1369, 0.5546], ["O", "2i", 0.0422, 0.8739, 0.2523], ["O", "2i", 0.1005, 0.6342, 0.9404], ["O", "2i", 0.1034, 0.3764, 0.6574], ["O", "2i", 0.1302, 0.1431, 0.3436], ["O", "2i", 0.1462, 0.8877, 0.0629], ["O", "2i", 0.193, 0.6235, 0.7494], ["O", "2i", 0.2053, 0.3842, 0.4365], ["O", "2i", 0.2638, 0.8731, 0.8429], ["O", "2i", 0.2775, 0.6142, 0.5593], ["O", "2i", 0.3094, 0.3725, 0.2471], ["O", "2i", 0.3401, 0.113, 0.9437], ["O", "2i", 0.359, 0.8961, 0.643], ["O", "2i", 0.4217, 0.364, 0.0563], ["O", "2i", 0.4238, 0.1251, 0.7506], ["O", "2i", 0.4747, 0.8575, 0.441], ["O", "2i", 0.4882, 0.6059, 0.1558]], "relaxed_in": "r²SCAN", "starting_structure": "a calculated one from the Materials Project"}, "values": {"host_band_gap_eV": 4.94, "stable_charges": [1, -1], "transition_levels": [{"charges": "+1/-1", "above_valence_band_eV": 3.52, "below_conduction_band_eV": 1.42}]}, "ground_state": {"method": "r²SCAN", "program": "our DFT code", "energy_above_hull_meV_per_atom": 0, "magnetic_order": "none"}, "notes_on_the_results": {"notes": ["VASP then ran HSE06 on four of the defect's structures and on the perfect cell, with the atoms held. Those are the states that were stable in r²SCAN or might become so, and the hybrid hasn't tested any other charge. The valence-band top is the perfect cell's highest level, moved by r²SCAN's step from its k-point to the true top, and the gap of 4.9 eV is HSE06's by our DFT code.", "As the Fermi level rises through the gap, the defect's charge goes from +1 to −1. (+1/−1) lies 3.52 eV above the valence-band top and 1.42 eV below the conduction-band bottom. It takes more than one electron at once (negative U), and there the charge 0 lies 0.79 eV higher.", "Counting from the valence-band top, the study from r²SCAN's energies, in the same gap, has (+1/−1) at 3.39 eV.", "At a charge of +1, it has 1 O at 0.99 Å. At a charge of −1, it has 6 Li at 1.93 to 2.22 Å."]}, "run_times": {"this_property": ["Our DFT code, r²SCAN single point (76 atoms, 16 k-points): 25 s on 4 vCPUs (Intel Xeon 6975P-C).", "Our DFT code, HSE06 single point with band energies (76 atoms, 12 k-points, bands at 3 k-points): 5.0 min on 32 vCPUs (Intel Xeon).", "Our DFT code, r²SCAN single point with band energies (76 atoms, 30 k-points, bands at 4 k-points): 11 s on 16 vCPUs (AMD EPYC).", "Our DFT code, r²SCAN DFPT Γ-point phonons, permittivity and Born charges with their ground state (76 atoms, 16 k-points, further k-points of its own for the field's response): 13 s on one H100 GPU.", "pydefect, finite-size charge corrections, 16 runs: 2 to 12 s each on 4 vCPUs, summing to 59 s.", "Its runs, timed or not, include those on the perfect crystal, and the semilocal search for the defect's structures."]}}